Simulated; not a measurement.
{"formula": "UFeAs2", "space_group": "P4/nmm", "property": "magnetic ground state among collinear orders", "method": {"name": "r²SCAN", "program": "dft", "known_error": "On compounds of Ce, Yb and the actinides in our tests, it told rightly whether a magnet has a net moment or is an antiferromagnet in 29 of 41, and gave moments to 30 of 43 that have no magnetic order."}, "notes": ["The moments are spins alone, and a site's is that within a sphere whose radius is about 0.4 of its atom's shortest bond.", "A label such as As2 counts that element's sites, in the structure's order.", "The values with spin–orbit coupling rest on a further run, with no atom moved and the spins started along c. All the others leave it out.", "A partly filled 5f shell has several states in r²SCAN, and a calculation can end in one that is up to 0.1 eV per atom above the lowest, with another gap and another ranking of the magnetic orders. In our tests, r²SCAN's volumes for metals with moments on uranium ran from 4% too small to 7% too large.", "The moments on uranium are the spins alone, without the orbital moment, which opposes the spin and is usually as large or larger. The real moments on uranium, and their order, may be quite different, and in many such metals they vanish.", "DFT can miss strong correlation in the 5f bands of uranium, so the real states at the Fermi level may be quite different.", "In square sheets of Fe in tetrahedra, r²SCAN gives moments that are too large, and often a gap. Real crystals with such sheets are mostly metals, with smaller moments or, as in FeSe and LiFeAs, no magnetic order.", "r²SCAN can give a metal moments that are too large, or that the real one lacks, and can choose the wrong order."], "caution": "Some of these results are doubtful; see the notes after them.", "structure": {"origin_choice": 2, "cell": {"a": 3.966, "c": 9.575}, "sites": [["U", "2c", 0.25, 0.25, 0.2634], ["Fe", "2a", 0.75, 0.25, 0], ["As", "2b", 0.75, 0.25, 0.5], ["As", "2c", 0.25, 0.25, 0.8374]], "relaxed_in": "r²SCAN", "starting_structure": "a calculated one from the Materials Project"}, "values": {"magnetic_order": "antiferromagnetic", "kind_of_order_is_decided_in_this_method": true, "net_moment_μB_per_formula_unit": 0.0, "site_moments_μB": {"U": [2.22, -2.22], "Fe": [2.94, -2.94], "As2": [0.08, -0.08]}, "with_spin_orbit": {"sizes_of_spin_moments_μB": {"U": 2.07, "Fe": 2.92}}, "without_it_on_the_same_k_points": {"sizes_of_spin_moments_μB": {"U": 2.23, "Fe": 2.94}}, "list_of_orders": [{"order": "the ground state's order (spins opposed in none of the Fe–Fe pairs at 2.80 Å, all of the Fe–U pairs at 3.21 Å, all of the U–U pairs at 5.33 Å and none of the Fe–U pairs at 7.33 Å)", "energy_meV_per_magnetic_atom": -5.4}, {"order": "Fe opposed to U (spins opposed in none of the Fe–Fe pairs at 2.80 Å, all of the Fe–U pairs at 3.21 Å, none of the U–U pairs at 5.33 Å and all of the Fe–U pairs at 7.33 Å)", "energy_meV_per_magnetic_atom": 0}, {"order": "spins opposed in none of the Fe–Fe pairs at 2.80 Å, half of the Fe–U pairs at 3.21 Å, all of the U–U pairs at 5.33 Å and half of the Fe–U pairs at 7.33 Å", "energy_meV_per_magnetic_atom": 109}, {"order": "spins opposed in all of the Fe–Fe pairs at 2.80 Å, half of the Fe–U pairs at 3.21 Å, none of the U–U pairs at 5.33 Å and half of the Fe–U pairs at 7.33 Å", "energy_meV_per_magnetic_atom": 239}]}, "ground_state": {"method": "r²SCAN", "program": "dft", "energy_above_hull_meV_per_atom": 0}, "notes_on_the_results": {"notes": ["By their coarse meshes of k-points, the list's energies can be several meV off.", "Spins are parallel out to 2.80 Å, and opposed in all of the Fe–U pairs at 3.21 Å and in none of the Fe–Fe pairs at 3.97 Å. The spins form alternating (001) layers, 2.5 to 4.5 Å apart.", "This is the lowest state found from 14 collinear starts. The list's distances and energies, per U or Fe atom, are from rougher runs with fewer k-points, on the structure relaxed from parallel spins. With the full k-points, and relaxed only where that promised a gain, this state lies 6.3 meV per U or Fe atom below the state that parallel spins led to. Relaxing this order promised next to no gain, so its structure is the one to which the parallel start relaxed. Some spins of a parallel start turned over by themselves, so there is no relaxed parallel state to compare with. The list leaves out further states, from +155 up."]}}